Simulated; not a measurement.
{"formula": "FeAsO4", "space_group": "Imma", "property": "effective masses", "method": {"name": "r²SCAN+U without spin–orbit coupling or phonons, as the bare bands' conductivity masses, averaged over each edge's carriers at 300 K", "program": "The DFT code and BoltzTraP2 26.3.1"}, "notes": ["A carrier's mass is the harmonic mean over directions.", "The distance to the next band is the least at one k-point, among the states within 0.1 eV of the edge.", "The moments are held in their order, which a real crystal may have lost at 300 K. Another order, even of nearly the same energy, can halve or double a heavy mass.", "Values are capped at 50 mₑ. A heavier mass is only rough, and the interpolation's noise can make it far too light.", "These masses can depend strongly on the U, and with the same U two codes differed by a quarter in one of our tests. Real carriers in such a crystal may hop as small polarons, which are left out.", "The remaining notes are on the crystal's structure and ground state.", "A real form can lie above another if it is made at high pressure or temperature. DFT can also misrank two forms, as r²SCAN puts rutile above anatase, and hcp Co above bcc.", "In our tests on oxides, the gap in r²SCAN with a U missed measured ones by 0.5 eV on average, and was about as often too wide as too narrow.", "r²SCAN+U can choose the wrong magnetic order, or give one to a crystal that really has none."], "caution": "Some of these results are doubtful; see the notes after them.", "structure": {"cell": {"a": 10.82, "b": 13.55, "c": 6.554}, "sites": [["Fe", "4a", 0, 0, 0], ["Fe", "8g", 0.25, 0.136, 0.25], ["As", "4e", 0, 0.25, 0.0692], ["As", "8g", 0.25, 0.5731, 0.25], ["O", "8h", 0, 0.1447, 0.9373], ["O", "8i", 0.1275, 0.25, 0.2245], ["O", "16j", 0.1361, 0.0156, 0.2093], ["O", "16j", 0.2185, 0.1395, 0.5449]], "relaxed_in": "r²SCAN+U (U = 2.5 eV on Fe)", "starting_structure": "a measured one from the Crystallography Open Database"}, "values": {"electron_mass_mₑ": 18, "electron_masses_by_direction_mₑ": {"along a": 7.3, "along c": "over 50", "along b": "over 50"}, "electron_density_of_states_mass_mₑ": 13, "effective_density_of_conduction_states_at_300_K_per_cm3": 1.1e+21, "distance_to_the_next_conduction_band_of_its_spin_eV": 0.0, "hole_mass_mₑ": 3.0, "hole_masses_by_direction_mₑ": {"along c": 1.2, "along a": 9.7, "along b": 20}, "hole_density_of_states_mass_mₑ": 5.0, "effective_density_of_valence_states_at_300_K_per_cm3": 2.8e+20, "distance_to_the_next_valence_band_of_its_spin_eV": 0.0}, "ground_state": {"method": "r²SCAN+U", "program": "dft", "energy_above_hull_meV_per_atom": 13, "magnetic_order": "antiferromagnetic"}, "notes_on_the_results": {"notes": ["Electrons: 7.26 mₑ along a, 57 along c and 76 along b, with a harmonic mean of 17.8. Their density-of-states mass, with all bands and valleys, is 12.7 mₑ. At the edge's own wavevector, the next band of its spin lies 0.05 eV higher. Among the states within 0.1 eV of the edge, that vertical distance falls to zero.", "The magnetic cell is twice as large as the crystal's primitive cell. That folds the bands, so the next band can be the same one, brought from another wavevector.", "The remaining notes are on the crystal's structure and ground state.", "The crystal lies 13 meV per atom above another structure of this formula, one from our own calculations in space group Pbcn."], "on_the_method": {"known_error": "We have no test on magnets or on bands as narrow as its electrons', whose masses depend strongly on the functional and the U, and whose real carriers often hop as small polarons."}}, "run_times": {"this_property": ["r²SCAN+U single point with band energies, 10 runs (72 atoms, 54 k-points, spin-polarised): from 48 s (bands at 1 k-point) to 9.4 min (bands at 160 k-points) on 16 vCPUs (AMD EPYC), summing to 47 min.", "BoltzTraP2, band interpolation and Boltzmann transport (72 atoms, 56 bands, 396 irreducible k-points): 22 s on 4 vCPUs (AMD EPYC).", "Together these used 13 vCPU-hours."]}}